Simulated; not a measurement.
{"formula": "TiNb2Au", "space_group": "P4mm", "property": "electric field gradients and quadrupole couplings", "method": {"name": "r²SCAN", "program": "dft", "known_error": "These runs use's own PAW data, which differ from the ground state's."}, "notes": ["The gradients are for atoms at rest. Vzz is the tensor's principal value of largest size. A coupling is the size of eQVzz/h, for the isotope's tabulated quadrupole moment Q (Stone, IAEA, INDC(NDS)-0833, 2021). A site's number counts its element's sites in the structure's order.", "Spin–orbit coupling is left out, which can move the gradients at and beside Au. In our tests it moved some heavy elements' by next to nothing, and Bi's in Bi₂Se₃ by over half."], "caution": "Some of these results are doubtful; see the notes after them.", "structure": {"cell": {"a": 3.343, "c": 6.248}, "sites": [["Ti", "1a", 0, 0, 0], ["Nb", "1a", 0, 0, 0.4779], ["Nb", "1b", 0.5, 0.5, 0.2427], ["Au", "1b", 0.5, 0.5, 0.751]], "relaxed_in": "r²SCAN", "starting_structure": "a calculated one from the Alexandria database"}, "values": {"sites": {"Ti": {"Vzz_1e21_V_per_m2": 0.97, "asymmetry": 0.0, "isotope": "49Ti", "quadrupole_coupling_size_MHz": 5.8, "highest_NQR_line_MHz": 1.24}, "Nb1": {"Vzz_1e21_V_per_m2": 6.08, "asymmetry": 0.0, "isotope": "93Nb", "quadrupole_coupling_size_MHz": 47.1, "highest_NQR_line_MHz": 7.84}, "Nb2": {"Vzz_1e21_V_per_m2": 8.33, "asymmetry": 0.0, "isotope": "93Nb", "quadrupole_coupling_size_MHz": 64.4, "highest_NQR_line_MHz": 10.7}, "Au": {"Vzz_1e21_V_per_m2": -21.8, "asymmetry": 0.0, "Vzz_axis": "along c (towards a neighbouring Nb)", "isotope": "197Au", "quadrupole_coupling_size_MHz": 288, "highest_NQR_line_MHz": 144}}}, "ground_state": {"method": "r²SCAN", "program": "dft", "energy_above_hull_meV_per_atom": 67, "magnetic_order": "none"}, "notes_on_the_results": {"notes": ["By Löwdin's projections in the DFT code, Au's d orbitals hold 9.53 electrons, and dxy + dx²−y² − (dxz + dyz)/2 − dz² is +0.05, with z along the axis of Vzz. These counts move charge from anions to cations, so they compare only between sites with like neighbours, and to about 0.03 electron. A positive imbalance makes Vzz more positive, but uneven p orbitals, which aren't counted, often outweigh it.", "The gradient at Au is less sure than the known error says. Those of linear gold(I) were 11 to 38% too small, and those of square-planar gold(III) up to 1.9 mm/s off, most of all where the measured one is near zero.", "At Ti, Nb1 and Nb2, a coarser mesh of k-points may change the gradient by up to a quarter, or by 0.04 × 10²¹ V/m² where it is small.", "The remaining notes are on the crystal's structure and ground state.", "Another structure of this formula, one from our own calculations in space group Ama2, lies 67 meV per atom below the crystal."]}, "run_times": {"this_property": ["r²SCAN single point with electric field gradients (4 atoms, 14,400 k-points): 2.3 min on 4 vCPUs (Intel Xeon).", "r²SCAN single point with electric field gradients on a coarser k-mesh as a check (4 atoms, 5,776 k-points): 77 s on 4 vCPUs (Intel Xeon).", "r²SCAN single point (4 atoms, 3,072 k-points): 31 s on 4 vCPUs (AMD EPYC).", "Together these used 16 vCPU-minutes."]}}